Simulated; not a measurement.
{"step": "Ir(C2H4)2(Cp)* + H* → Ir(C2H4)2* + CpH*", "abbreviations": {"CpH": "cyclopentadiene, C5H6", "Cp": "cyclopentadienyl, C5H5"}, "face": "IrSi(011)", "about": "Part of a network of reactions for the thermal atomic layer deposition of IrSi on itself. The slab was cut from the crystal at rev-vdW-DF2's lattice (a = 5.556, b = 3.295, c = 6.265 Å), and is 7.4 Å thick, with its lowest 50% of atoms held and Si outermost. In rev-vdW-DF2 it had the lowest surface energy, by only 1 to 3%, of 38 endings of 9 low-index faces that aren't polar, each in its smallest cell, at chemical potentials midway between those of the film's equilibria with its two neighbouring solids. In rev-vdW-DF2's tests of this slab with Cl, CO and an adatom, a finer k-mesh than the energies' moved an energy of adsorption by up to 0.03 eV (1.6%), and more held layers by 0.07 eV (4.1%), where the percentages are of those energies' mean size.", "method": "Plane-wave PAW DFT in our DFT code. rev-vdW-DF2 made the structures and vibrations, from starts that learned potentials proposed, and r²SCAN+rVV10, optB88-vdW and RPBE are single points on those structures. optB88-vdW is close kin to rev-vdW-DF2, so their agreement shows little, and RPBE has no dispersion, so it binds large fragments too weakly. A star marks what is adsorbed. Each fragment is alone in its cell on a clean face, where a film that grows is crowded and rough. Energies are electronic, with no zero-point energy unless they say so. The slab is Ir48Si48, with its lowest 48 atoms held, in a cell of 1.57 nm² by 27.5 Å, with a dipole correction. Its k-mesh is 2×2 shifted for structures and 2×2 shifted for energies, which are extrapolated from a Gaussian smearing of 0.2 eV. Each energy had a search for lower electronic states. rev-vdW-DF2's also tested for a magnet, and the other methods have spin only where it found one. Wavenumbers are with the slab held still, so by the reduced mass the stretch of a bond to one of its atoms is too low, by up to about half where that atom is much the lighter. Reactants and products are each at their lowest found, and apart, from runs that aren't among those timed here. For a metal complex that any cycle doses, a whole silane, H2, O2, O3 and N2O, that is only among the forms in which it lands from the gas. Atoms count as bonded within 1.22 times the sum of their covalent radii plus 0.1 Å, and hollows of different stacking aren't told apart.", "search": "The learned potential PET-MAD began 64 scans, and refined the lowest. Another learned potential climbed from 32 copies of the lowest tops. A second search began from a low pose of Ir(C2H4)2(Cp)* that DFT had relaxed. DFT tried 6 of the lowest paths, and a lower one may exist. Moves between sites and conformers are taken to be faster than the step. One calculator jumped between all these structures, which is the likely cause of any warning on its trajectory's energy.", "known_errors": ["Against 15 barriers of small molecules on Ru, Rh, Ir and NiAl, derived from measurements (three are those of functionals that match molecular beams, one of them RPBE), the mean absolute error was 0.41 eV (46% of the mean size) in rev-vdW-DF2, 0.50 (55%) in r²SCAN+rVV10, 0.35 (39%) in optB88-vdW and 0.16 (18%) in RPBE. On average rev-vdW-DF2 put the 7 from the gas 0.56 eV (77%) too low, the 5 splittings on the surface 0.29 eV (31%) too low and the 3 recombinations 0.28 eV (22%) too high. In rev-vdW-DF2, 29 differences between them of over 0.2 eV (0.87 on average) were 58% off, and 86% had the right sign. So rev-vdW-DF2 missed our pass mark (0.2 eV and 25%, with differences under 50% off and 85% right in sign). RPBE met it. Trends between faces are barely tested. No measured case had a halogen, a precursor or a large ligand, or was on Mo or a silicide.", "In all 26 whole reactions that were checked against tabulated enthalpies (of metal halides, carbonyls and RuO₄), all four methods put the way from the gaseous precursor to the film too far uphill, by a mean 1.6 to 1.9 eV a molecule (47% to 57% of the mean size). Their spread doesn't show this error, and how it's shared among the steps is unknown.", "A random 162 steps were searched again on PET-MAD alone, about three times as hard and from another seed. In rev-vdW-DF2 its top was over 0.1 eV lower (about 14% of a typical barrier) in 24, and that much higher in 11. Only 10 of the lower ones were converged saddles that lead to the products, and those were at most 0.5 eV lower.", "As a test of the program alone, VASP made r²SCAN+rVV10 single points on the same structures for 1099 steps of smaller fragments without spin. Its barriers differed from our DFT code's by a mean 0.004 eV (0.6% of their mean size), and by at most 0.03."], "outcome": "On the lowest proposed path DFT couldn't converge this step's saddle, so the barrier is only an estimate, which may be too high or too low. The top is no stationary point: DFT relaxed it with its reacting coordinates held where PET-MAD's path was highest, and with springs on any other bond within the adsorbate that was about to part. ", "reaction_energy_eV": {"rev-vdW-DF2": -1.66, "r²SCAN+rVV10": -1.77, "optB88-vdW": -1.68, "RPBE": -2.02, "range": "0.36 eV, 20% of their mean size (0.11 eV without RPBE)", "signs": "agree"}, "in_rev-vdW-DF2": {"apart": {"Ir(C2H4)2(Cp)*": "Ir to 1 Ir and 1 Si; C to 1 Ir; C to 1 Si", "H*": "H to 1 Ir", "Ir(C2H4)2*": "Ir to 2 Ir and 2 Si", "CpH*": "C to 1 Ir (×2); C to 1 Si (×2)"}, "at_the_top": {"bonds_to_the_slab_Å": {"Ir1–Si(s)": [2.44], "H24–Ir(s)": [1.62]}, "own_bonds_Å": {"Ir1–C2": 2.13, "Ir1–C5": 2.15, "C2–C5": 1.42, "Ir1–C8": 2.16, "Ir1–C11": 2.2, "C8–C11": 1.41, "C14–C16": 1.42, "C16–C18": 1.4, "Ir1–C20": 2.34, "C18–C20": 1.44, "Ir1–C22": 2.18, "C14–C22": 1.44, "C20–C22": 1.44}, "bader_charge_e": -0.18, "bader_charges_e": {"Ir1": 0.21, "C2": -0.12, "C5": -0.11, "C8": -0.08, "C11": -0.1, "C14": -0.07, "C16": -0.03, "C18": -0.03, "C20": -0.14, "C22": -0.15}, "work_function_eV": {"clean": 4.95, "with_it": 4.05}, "d_band_centre_of_the_bonded_atoms_when_clean_eV": -2.14, "largest_move_of_a_slab_atom_Å": 0.28, "wavenumbers_cm-1": "12 33 38 71 89 97 98 118 131 141 174 188 215 263 317 327 378 421 442 461 505 557 596 714 730 751 767 791 796 798 810 815 841 881 888 903 947 969 977 983 986 1003 1044 1054 1102 1177 1179 1193 1200 1245 1315 1326 1395 1403 1414 1434 1461 1477 2011 2940 2951 3007 3030 3051 3071 3086 3090 3097 3114 3118 3128 3142", "structure_Å": "Ir1 0.00 0.00 2.63; C2 1.73 -1.24 2.57; H3 1.81 -1.81 3.50; H4 1.75 -1.84 1.66; C5 2.14 0.12 2.55; H6 2.57 0.57 3.45; H7 2.50 0.56 1.61; C8 0.16 1.62 4.05; H9 -0.74 1.65 4.67; H10 1.09 1.54 4.61; C11 0.15 2.19 2.76; H12 1.08 2.58 2.33; H13 -0.76 2.66 2.37; C14 -0.94 -1.78 4.32; H15 -0.23 -2.53 4.67; C16 -1.64 -0.86 5.13; H17 -1.50 -0.72 6.20; C18 -2.46 -0.10 4.29; H19 -3.10 0.73 4.60; C20 -2.26 -0.51 2.93; H21 -2.89 -0.21 2.09; C22 -1.38 -1.65 2.95; H23 -1.29 -2.44 2.20; H24 -4.51 1.36 0.84; Si(s) -0.22 0.58 0.27; Ir(s) -5.13 1.16 -0.64"}}, "run_times": ["a search for a fragment's poses with the learned potential PET-MAD (119 atoms): 1,141 s on 16 vCPUs (AMD EPYC).", "a search for a step's saddles with the learned potential PET-MAD, 2 runs (120 atoms): 5,222 to 7,327 s each on 16 vCPUs (AMD EPYC, Intel Xeon).", "rev-vdW-DF2 search for a saddle and its ends in our DFT code, with the learned potential PET-MAD choosing the steps, 2 runs (120 atoms): 4,553 to 21,646 s each on 16 vCPUs (AMD EPYC, Intel Xeon).", "rev-vdW-DF2 relaxation of a slab in our DFT code (96 atoms): 55 s on 16 vCPUs (AMD EPYC).", "rev-vdW-DF2 single point on a slab in our DFT code, with a search for lower electronic states, 3 runs (96 to 120 atoms): 26 to 468 s each on 16 vCPUs (AMD EPYC).", "r²SCAN+rVV10 single point on a slab in our DFT code, with a search for lower electronic states, 2 runs (96 to 120 atoms): 161 to 341 s each on 16 vCPUs (AMD EPYC, Intel Xeon).", "optB88-vdW single point on a slab in our DFT code, with a search for lower electronic states, 2 runs (96 to 120 atoms): 31 to 72 s each on 16 vCPUs (AMD EPYC).", "RPBE single point on a slab in our DFT code, with a search for lower electronic states, 2 runs (96 to 120 atoms): 26 to 35 s each on 16 vCPUs (AMD EPYC).", "searches for saddles and their ends with a learned potential, and not DFT (120 atoms): 38 s on one shared H100.", "rev-vdW-DF2 relaxation of a held top in our DFT code, with the learned potential PET-MAD choosing the steps (120 atoms): 368 s on 16 vCPUs (Intel Xeon).", "rev-vdW-DF2 force constants of an adsorbate by finite differences in our DFT code, 4 runs (120 atoms): 894 to 1,237 s each on 16 vCPUs (AMD EPYC, Intel Xeon)."]}